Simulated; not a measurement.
{"step": "the O vacancy + H₂ → 2 H on its cations", "site": "a vacancy of O", "place": "0.0 Å into the amorphous HfO₂ from interface 1, amorphous InGaZnO₄ under amorphous HfO₂", "stack": "amorphous HfO₂ on amorphous InGaZnO₄", "series": ["the reactions of one O vacancy (at O113, a vacancy of O) in a stack of amorphous HfO₂ on amorphous InGaZnO₄, by the reagent", "the step the O vacancy + H₂ → 2 H on its cations, at the O vacancy of amorphous HfO₂ in a stack of amorphous HfO₂ on amorphous InGaZnO₄, by its depth at interface 1, amorphous InGaZnO₄ under amorphous HfO₂", "the O vacancy + H₂ → 2 H on its cations, at the vacancy that O113 leaves in a stack of amorphous HfO₂ on amorphous InGa₃Zn₂O₈, and in stacks made from the same glass, by the channel's share of In among In and Ga"], "model": "The clean cell has 260 atoms and is 11.0 × 11.0 Å in the plane. It repeats 14 Å of amorphous InGaZnO₄ and 12 Å of amorphous HfO₂, with no vacuum. The periodic stack has 14 Å of amorphous InGaZnO₄ and 12 Å of amorphous HfO₂, with two abrupt interfaces and no hydrogen. Both glasses were melted and quenched together, with walls to keep their cations from mixing, on the learned potential NEP89, and then annealed on the learned potential PET-MAD, while a restraint kept the layers from polarising along the normal. This one was chosen from 8 that r²SCAN relaxed, by their energies, gaps, built-in fields and odd coordinations. r²SCAN aged it by keeping whichever of 280 local disturbances lowered it, and relaxed its atoms and its period at a fixed area. It is one model of many possible local structures.", "method": "Plane-wave PAW DFT in our DFT code, with waves that fade out about a cutoff of 510 eV and end at 561, the one k-point (¼, ¼, ¼) and 0.01 eV of Gaussian smearing. A model of springs sketched routes for this step, with its possible partners and the sides from which they meet. A learned potential followed those, and proposed 2 routes. The meta-GGA r²SCAN took a single point at each one's top, and relaxed the ends of each, with all atoms free in a fixed lattice. It ran a climbing-image nudged elastic band of five inner images on 1 of them. The screened hybrid HSE06 then relaxed that route's ends and band again. The values in the double range-separated hybrid HISS are single points on HSE06's structures. The values in r²SCAN+rVV10 and the GGA RPBE are single points on r²SCAN's structures. The periodic images of each stage's fitted dipole are removed by this study's own model of layered dielectrics. Every functional's start, top and end were solved with a search for lower electronic states. This is one step at one site of one model, and another mechanism can be lower. The energies have no vibrations, tunnelling or temperature.", "known_errors": "Against 10 measured activation energies of H₂'s reaction with dangling bonds and of the H's loss, with zero-point terms, HSE06 was 0.35 eV off on average (16% of their size). That missed our marks, but beat predicting no change between like cases. The others' mean misses were: HISS 0.36 eV (17%), r²SCAN 0.39 eV (18%). At the Si and Ge of a channel, its barriers counted from H₂ in the gas were on average 0.33 eV too low (21%), and its energies to free an H atom 0.48 eV too high (18%). Some of the measured barriers count from H₂ dissolved in the oxide, which could move that first error by 0.1 eV (6%) either way. Those are all in Si, SiGe, SiC or SiO₂, and no other material's, passivant's or step's energy was checked. In 162 cases drawn at random, a wider search from another seed found a top over 0.1 eV lower in r²SCAN for 11, by up to 1.05 eV (65% of its barrier). In 124 cases, VASP's r²SCAN barrier on the same structures differed by 0.01 eV on average (0.9%). A site alone was relaxed once from the clean stack's structure, with no search for lower forms. ", "notes": ["In HSE06 the program warned that an end may lie above its minimum, which would make the barrier from it too low.", "In HSE06 an atom over 5 Å away moves by over 0.4 Å between the ends, so the energies may include a change in the stack itself.", "The two paths differ in whether Zn41–O251 and Hf161–O213 change, so some of the functionals' spread may come from that.", "In HSE06, r²SCAN, r²SCAN+rVV10 and RPBE the start has two electrons in the stack's own bands, or on atoms further from the site. Its energy then may depend on this thin cell, so no barrier or reaction energy uses it.", "In HISS the start has spin or a change of bonds elsewhere in the stack. Its energy then depends on this thin cell, so no barrier or reaction energy uses it."], "conventions": "The reaction energy is the end's less the start's. Each is this route's own local minimum, with the reactants or the products side by side, and their lowest form can lie well under it. Atoms keep their numbers in the clean stack, but for added ones and the site's own H, which follow those, and z runs across the layers. Each near atom is given in one periodic image, so a bond may cross the cell's edge. An IAO charge is an atom's charge in our DFT code's intrinsic atomic orbitals.", "bonds_in_HSE06": {"broken": ["In29–In33", "Zn41–O251", "Zn57–O227", "Hf161–O213", "H261–H262"], "formed": ["Ga2–O91", "In23–H262", "Zn51–H262", "Zn57–H261", "O117–Hf164", "Hf144–H261", "Hf178–H261"]}, "reverse_barrier_eV": {"HSE06": 1.3, "HISS": 1.6, "RPBE": 0.92}, "paths": {"HSE06": {"distance_along_it_angstrom": [0.0, 1.12, 2.21, 3.58, 5.18, 6.67, 8.4], "uncorrected_energy_eV": [0.0, 0.02, 0.01, 0.03, 0.47, 0.68, -0.62], "lengths_angstrom": {"Ga2–O91": [2.64, 2.64, 2.64, 2.7, 2.55, 2.25, 2.14], "In23–H261": [2.58, 2.56, 2.64, 2.86, 3.1, 2.87, 3.24], "In23–H262": [2.52, 2.71, 2.52, 2.63, 2.51, 2.04, 1.81], "In29–In33": [2.74, 2.75, 2.74, 2.81, 3.73, 3.53, 3.37], "Zn41–O251": [2.27, 2.27, 2.27, 2.59, 2.8, 2.65, 2.74], "Zn51–H262": [3.18, 2.88, 3.35, 3.7, 3.58, 3.06, 1.79], "Zn57–O227": [2.03, 2.02, 2.02, 2.03, 2.07, 2.1, 2.4], "Zn57–H261": [2.83, 2.84, 2.79, 2.71, 2.42, 2.28, 1.73], "O117–Hf164": [3.42, 3.42, 3.42, 3.39, 3.34, 3.23, 2.79], "Hf144–H261": [3.56, 2.71, 3.5, 3.26, 2.6, 2.31, 2.18], "Hf144–H262": [2.87, 3.44, 2.77, 2.69, 2.79, 2.85, 3.83], "Hf161–O213": [2.26, 2.27, 2.27, 2.31, 2.43, 2.48, 2.96], "Hf178–H261": [2.99, 2.79, 2.91, 2.59, 2.39, 2.51, 2.37], "H261–H262": [0.76, 0.76, 0.76, 0.75, 0.76, 0.91, 2.23]}}}, "rates": {"about": "Estimates as (kT/h) exp(−barrier/kT), with any zero-point term above, and with no entropy or tunnelling. They are for atoms that already lie as at that end, so the supply of a reactant isn't in them. A barrier under 0.15 eV has none, nor has a path with no top between its ends, or an end that is held or that lies over a dip. The isotope ratio is from the harmonic partition functions of the modes above. An error of 0.1 eV is a factor of 18 at 125 °C, and of 6 at 400 °C.", "reverse at 125 °C": {"log10_per_second": {"HSE06": -2.7, "HISS": -6.5, "RPBE": 2.1}, "spread_in_decades": 8.6, "rate_over_that_with_D_for_every_moving_H": 1.4}, "reverse at 400 °C": {"log10_per_second": {"HSE06": 3.9, "HISS": 1.6, "RPBE": 6.7}, "spread_in_decades": 5.1, "rate_over_that_with_D_for_every_moving_H": 1.2}}, "electrons_in_HSE06": {"gap of amorphous InGaZnO₄, eV": 2.62, "start": {"iao_charges": {"H261": 0.09, "H262": -0.06, "Zn57": 1.51, "In23": 1.18, "Hf144": 1.52, "Hf178": 1.49}}, "top": {"iao_charges": {"H261": -0.19, "H262": 0.03, "Zn57": 1.52, "In23": 0.68, "Hf144": 1.5, "Hf178": 1.47}, "localised orbitals over the valence edge of amorphous InGaZnO₄": [{"eV": 2.61, "spin": "both", "filling": 1.0, "largest_shares": {"In23": 0.2, "H262": 0.14, "H261": 0.12, "O196": 0.08}}]}, "end": {"iao_charges": {"H261": -0.43, "H262": -0.34, "Zn57": 1.49, "In23": 1.04, "Hf144": 1.51, "Hf178": 1.45}, "localised orbitals over the valence edge of amorphous InGaZnO₄": [{"eV": 0.46, "spin": "both", "filling": 1.0, "largest_shares": {"H262": 0.21, "O259": 0.1, "O196": 0.09, "H261": 0.08}}]}}, "ends_in_HSE06": {"start": [{"atom": "H261", "bonds_angstrom": {"H262": 0.763}}, {"atom": "H262", "bonds_angstrom": {"H261": 0.763}}, {"atom": "Zn57", "bonds_angstrom": {"O85": 1.882, "O117": 1.967, "O227": 2.026, "O257": 2.041}, "bond_angles_degrees": [84.9, 88.9, 102.4, 109.8, 125.2, 151.1]}, {"atom": "In23", "bonds_angstrom": {"O196": 2.047, "O90": 2.083, "O259": 2.085, "O79": 2.109}, "bond_angles_degrees": [82.4, 92.0, 99.6, 100.8, 102.2, 158.8]}, {"atom": "Hf144", "bonds_angstrom": {"O91": 1.953, "O193": 2.024, "O195": 2.072, "O237": 2.085, "O128": 2.142, "O212": 2.264}}, {"atom": "Hf178", "bonds_angstrom": {"O88": 1.95, "O193": 2.003, "O137": 2.074, "O117": 2.08, "O97": 2.197, "O242": 2.319}}], "end": [{"atom": "H261", "bonds_angstrom": {"Zn57": 1.727, "Hf144": 2.178, "Hf178": 2.373}, "bond_angles_degrees": [95.3, 100.4, 122.1]}, {"atom": "H262", "bonds_angstrom": {"Zn51": 1.788, "In23": 1.81}, "bond_angles_degrees": [138.5]}, {"atom": "Zn57", "bonds_angstrom": {"H261": 1.727, "O85": 1.888, "O117": 2.072, "O257": 2.1}, "bond_angles_degrees": [84.7, 87.1, 99.7, 106.6, 111.6, 141.6]}, {"atom": "In23", "bonds_angstrom": {"H262": 1.81, "O90": 2.113, "O196": 2.171, "O259": 2.177, "O79": 2.22, "O212": 2.39}}, {"atom": "Hf144", "bonds_angstrom": {"O91": 2.045, "O237": 2.064, "O193": 2.073, "O195": 2.111, "H261": 2.178, "O128": 2.227, "O212": 2.28}}, {"atom": "Hf178", "bonds_angstrom": {"O88": 1.97, "O193": 2.023, "O137": 2.061, "O117": 2.088, "O97": 2.19, "H261": 2.373, "O242": 2.398}}]}, "near_atoms_in_HSE06_angstrom": {"start": {"H262": [-0.09, 0.1, 0.28], "H261": [-0.51, -0.53, 0.36], "In23": [1.0, -1.11, -1.64], "O212": [1.69, 1.33, -1.13], "Zn57": [-1.93, 1.91, 0.47], "O91": [2.66, -0.07, 0.68], "Hf144": [2.12, 1.77, 1.05], "O259": [1.39, -2.35, -0.01], "O114": [-1.82, -2.06, -0.03], "O227": [-1.21, 2.36, -1.37], "Ga12": [0.31, 1.86, -2.27], "Zn51": [-2.82, -0.8, -1.08], "O117": [-1.8, 0.96, 2.18], "Hf178": [-0.18, 0.19, 3.25], "O137": [-0.95, -1.65, 2.69], "O196": [-0.03, 0.17, -2.86], "O257": [-3.42, 0.59, 0.05], "O193": [0.83, 1.8, 2.6], "O242": [1.65, -1.2, 2.97], "In33": [-1.38, -3.42, -1.7], "O237": [1.15, 3.48, 0.36], "Ga2": [3.36, 0.76, -1.73], "O90": [2.94, -0.9, -2.38], "O209": [-2.19, -1.6, -2.66], "Hf161": [-1.98, -3.09, 1.68], "O79": [0.75, -2.96, -2.62], "O85": [-2.17, 3.75, 0.78], "Zn58": [2.3, -3.63, -1.52], "O213": [-1.07, -4.51, 0.17], "O128": [3.33, 1.8, 2.81], "O195": [3.85, 2.74, 0.43], "O97": [1.5, 0.44, 4.63], "O88": [-1.07, 0.8, 4.88], "Ga15": [2.78, 4.37, -0.05], "O252": [-0.02, -1.89, 5.28], "Zn41": [-3.83, 4.46, 0.25], "O251": [-3.05, 4.85, -1.84], "Hf164": [-2.65, 2.27, 5.22], "In29": [-1.72, -5.43, -3.53]}, "top, those over 0.1 Å from the start": {"H262": [0.0, 0.0, 0.0], "H261": [0.06, 0.55, 0.73], "In23": [0.85, -0.93, -1.6], "O212": [1.74, 1.5, -1.2], "Zn57": [-1.74, 1.94, 0.51], "O91": [2.77, -0.02, 0.51], "Hf144": [2.0, 1.78, 1.01], "O259": [1.45, -2.48, 0.09], "O114": [-2.18, -2.01, -0.01], "O227": [-1.13, 2.42, -1.45], "Ga12": [0.37, 1.86, -2.38], "Zn51": [-2.72, -0.61, -1.27], "O117": [-1.85, 1.11, 2.3], "O196": [0.13, 0.34, -3.31], "O257": [-3.27, 0.69, 0.05], "O193": [0.84, 1.94, 2.7], "O242": [1.63, -1.12, 2.88], "In33": [-1.08, -3.05, -1.48], "Ga2": [3.38, 0.68, -1.55], "O90": [2.89, -0.93, -2.27], "O209": [-2.09, -1.76, -2.75], "Hf161": [-2.09, -2.96, 1.71], "O85": [-2.08, 3.79, 0.72], "Zn58": [2.28, -3.53, -1.45], "O213": [-1.12, -4.45, -0.02], "O195": [3.74, 2.76, 0.39], "Zn41": [-3.77, 4.47, 0.45], "O251": [-2.84, 4.91, -1.99], "In29": [-1.72, -5.66, -3.77]}, "end, those over 0.1 Å from the start": {"H262": [-0.61, -0.44, -0.81], "H261": [-0.06, 0.87, 0.91], "In23": [0.95, -0.93, -1.59], "Zn57": [-1.49, 1.81, 0.68], "O91": [2.83, 0.02, 0.52], "Hf144": [1.92, 1.78, 1.02], "O114": [-2.18, -2.3, 0.01], "O227": [-1.09, 2.41, -1.62], "Ga12": [0.41, 1.81, -2.46], "Zn51": [-2.36, -0.67, -1.06], "O117": [-2.0, 1.34, 2.63], "Hf178": [-0.22, 0.41, 3.23], "O137": [-1.04, -1.41, 2.71], "O196": [0.2, 0.21, -3.27], "O257": [-3.13, 0.61, 0.17], "O193": [0.85, 2.07, 2.78], "O242": [1.63, -1.06, 2.85], "In33": [-1.14, -3.28, -1.56], "O237": [1.07, 3.5, 0.26], "Ga2": [3.44, 0.66, -1.42], "O90": [2.97, -0.95, -2.21], "O209": [-2.04, -1.8, -2.68], "Hf161": [-2.18, -2.84, 1.86], "O85": [-2.09, 3.6, 0.62], "Zn58": [2.34, -3.5, -1.46], "O213": [-0.94, -4.65, -0.13], "O195": [3.68, 2.75, 0.37], "Zn41": [-3.77, 4.35, 0.48], "O251": [-2.8, 4.89, -2.03], "In29": [-1.71, -5.69, -3.85]}}, "run_times": ["r²SCAN relaxation in our DFT code (260 atoms): 120 s on 16 vCPUs (AMD EPYC).", "r²SCAN single point with a search for lower states in our DFT code, 5 runs (259 to 261 atoms): 162 to 624 s each on 32 vCPUs (AMD EPYC).", "sketches of the reaction's routes from a model of springs: 5 s on 2 vCPUs (AMD EPYC).", "searches for saddles and their ends with a learned potential, and not DFT (261 atoms): 59 s on one shared H100.", "r²SCAN single point in our DFT code, 2 runs (261 atoms): 77 to 102 s each on 16 vCPUs (AMD EPYC).", "r²SCAN relaxation of a reaction's end in our DFT code, 5 runs (259 to 261 atoms): 228 to 414 s each on 16 vCPUs (AMD EPYC).", "r²SCAN elastic band in our DFT code (261 atoms): 1,293 s on 32 vCPUs (AMD EPYC).", "HSE06 relaxation in our DFT code (260 atoms): 395 s on 32 vCPUs (AMD EPYC).", "HSE06 single point with a search for lower states in our DFT code (260 atoms): 70 s on one H100.", "HSE06 relaxation of a reaction's end in our DFT code, 2 runs (261 atoms): 26 to 33 s each on one H200.", "HSE06 elastic band in our DFT code (261 atoms): 386 s on one H200.", "HSE06 single point with a search for lower states in our DFT code, 4 runs (259 to 261 atoms): 58 to 68 s each on one H200.", "HSE06 relaxation of a reaction's end in our DFT code (259 atoms): 27 s on one H100.", "HISS single point with a search for lower states in our DFT code, 3 runs (259 to 261 atoms): 83 to 98 s each on one H200.", "HISS single point with a search for lower states in our DFT code, 2 runs (261 atoms): 84 to 91 s each on one H100.", "RPBE single point with a search for lower states in our DFT code, 5 runs (259 to 261 atoms): 96 to 146 s each on 32 vCPUs (AMD EPYC).", "r²SCAN+rVV10 single point with a search for lower states in our DFT code, 5 runs (259 to 261 atoms): 98 to 511 s each on 32 vCPUs (AMD EPYC).", "r²SCAN displacements of hydrogen in our DFT code, 3 runs (261 atoms): 601 to 856 s each on 16 vCPUs (AMD EPYC)."]}